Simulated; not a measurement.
{"formula": "BaGeSe2", "space_group": "Pmc2_1", "property": "Pockels effect", "method": {"name": "r²SCAN perturbation theory for χ⁽²⁾, the Raman tensors and the Born charges, and r²SCAN+rVV10 finite displacements for the vibrations at Γ, in a clamped cell at 0 K and at low optical frequency", "program": "The DFT code, with our own scripts for combining those by Veithen, Gonze and Ghosez's formula", "known_error": "In our tests on three crystals whose gaps in r²SCAN are under 1.5 eV, CdSe's r was 0.9 times the measured one, GaAs's 1.4 times, and CuCl's had the wrong sign."}, "notes": ["r is in Voigt's notation, with x, y and z along a, b and c. Symmetry gives the entries that aren't listed, and all change sign in the inverted crystal.", "Each largest value is over all polarisations of the light and directions of the field. The field's sense, which isn't given, is the one that makes r positive, and its parts' signs follow that.", "A field E changes the refractive index n by −n³rE/2."], "caution": "The crystal's structure or ground state is in some doubt; see the notes after the results.", "structure": {"cell": {"a": 4.284, "b": 4.554, "c": 11.793}, "sites": [["Ba", "2a", 0, 0.2101, 0], ["Ge", "2b", 0.5, 0.3822, 0.2296], ["Se", "2a", 0, 0.277, 0.716], ["Se", "2b", 0.5, 0.2936, 0.43]], "relaxed_in": "r²SCAN+rVV10", "starting_structure": "a calculated one from the Open Quantum Materials Database"}, "values": {"largest_r_pm_per_V": 5.61, "largest_n3r_pm_per_V": 150, "largest_n3r_over_the_permittivity_along_the_field_pm_per_V": 7.63, "of_the_largest_r": {"light_polarised": "at θ = 47° from z and φ = 0° from x", "field": "at θ = 70° from z and φ = 0° from x", "electrons_part_pm_per_V": 2.56, "ions_part_pm_per_V": 3.05, "clamped_permittivity_along_the_field": 31.3, "vibrations_that_give_most": [{"frequency_cm-1": 101, "part_pm_per_V": 2.64, "kinetic_energy": "67% on Ge and 31% on Se"}, {"frequency_cm-1": 142, "part_pm_per_V": 0.59, "kinetic_energy": "68% on Se and 32% on Ba"}, {"frequency_cm-1": 70, "part_pm_per_V": -0.59, "kinetic_energy": "58% on Se, 29% on Ba and 13% on Ge"}]}, "of_the_largest_n3r": {"light_polarised": "at θ = 57° from z and φ = 0° from x", "field": "at θ = 65° from z and φ = 0° from x", "refractive_index": 3.041, "r_pm_per_V": 5.32, "electrons_part_pm_per_V": 2.49, "ions_part_pm_per_V": 2.82, "vibrations_that_give_most": [{"frequency_cm-1": 101, "part_pm_per_V": 2.35, "kinetic_energy": "67% on Ge and 31% on Se"}, {"frequency_cm-1": 142, "part_pm_per_V": 0.52, "kinetic_energy": "68% on Se and 32% on Ba"}]}, "of_the_largest_n3r_over_the_permittivity": {"light_polarised": "at θ = 75° from z and φ = 0° from x", "field": "at θ = 12° from z and φ = 0° from x", "refractive_index": 3.211, "r_pm_per_V": 3.08, "electrons_part_pm_per_V": 1.73, "ions_part_pm_per_V": 1.36, "clamped_permittivity_along_the_field": 13.4, "vibrations_that_give_most": [{"frequency_cm-1": 101, "part_pm_per_V": 1.05, "kinetic_energy": "51% on Ba, 33% on Se and 16% on Ge"}, {"frequency_cm-1": 129, "part_pm_per_V": -0.69, "kinetic_energy": "74% on Se and 23% on Ba"}]}, "r_pm_per_V": {"r51": 5.27, "r13": 2.69, "r33": 1.12, "r42": 0.9, "r23": 0.32}, "electrons_parts_pm_per_V": {"r51": 2.44, "r13": 1.62, "r33": -0.13, "r42": 0.4, "r23": 0.38}, "ions_parts_pm_per_V": {"r51": 2.83, "r13": 1.07, "r33": 1.24, "r42": 0.51, "r23": -0.06}, "refractive_indices_for_light_polarised": {"along a": 3.265, "along b": 2.709, "along c": 2.659}}, "ground_state": {"method": "r²SCAN+rVV10", "program": "dft", "energy_above_hull_meV_per_atom": 82, "magnetic_order": "none"}, "notes_on_the_results": {"notes": ["The electrons' response keeps r²SCAN's own gap, which is about 1.4 eV on its k-mesh, though a mesh can miss the band edges. The cell is clamped, as above its acoustic resonances, so the part that a piezoelectric strain adds is left out.", "The remaining notes are on the crystal's structure and ground state.", "At its size, the gap in r²SCAN+rVV10 is typically 20 to 40% too narrow, by our tests, and can be under half the real one."]}, "run_times": {"this_property": ["r²SCAN DFPT Raman tensors and χ⁽²⁾ with their ground state (8 atoms, 60 k-points, 780-point k-mesh for the density and further k-points of its own for the field's response): 14 min on 16 vCPUs (Intel Xeon).", "r²SCAN+rVV10 finite-difference Γ-point phonons with their ground state (8 atoms, 100 k-points): 89 s on 16 vCPUs (Intel Xeon).", "r²SCAN DFPT permittivity and Born charges with their ground state (8 atoms, 100 k-points, 400-point k-mesh for the density and further k-points of its own for the field's response): 80 s on 16 vCPUs (AMD EPYC).", "Together these used 4.5 vCPU-hours."]}}